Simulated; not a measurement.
{"material": "amorphous H₅₀Si₅₀ at 2.073 g/cm³", "nominal_atomic_percent": {"H": 50.0, "Si": 50.0}, "how_its_cells_were_made": "Learned potentials (NEPs) cooled 6 melts of about 152 atoms (starting temperature 1700 to 1900 K) at 3.9 to 250 K/ps, at the stated density. Of several coolings of each, the amorphous one of lowest energy was annealed by the learned potential PET-MAD. The amorphous ones were 6 from NEP89. VASP, in r²SCAN+rVV10 without spin, then relaxed each glass's atoms at 0 K. Springs hindered gas molecules from forming while it was hot. The density is an input. So fast a quench leaves far more dangling bonds than a real film has, and the composition may really crystallise or unmix.", "remarks": ["Some of these results are doubtful; see the notes after them."], "cell": "Number 1 of 6. One cell's values scatter about the glass's.", "atoms_in_the_cell": {"H": 76, "Si": 76}, "structure": {"method": "A learned potential's quench, last relaxed in r²SCAN+rVV10 by our DFT code.", "cubic_cell_side_angstrom": 12.099, "positions_angstrom": {"H": [[10.43, 5.2, 6.01], [0.1, 2.24, 10.31], [5.63, 9.55, 8.35], [5.71, 9.43, 0.32], [9.11, 3.18, 5.53], [9.51, 12.06, 7.67], [1.95, 7.12, 8.33], [6.23, 7.54, 9.16], [4.05, 8.72, 4.26], [11.27, 5.19, 8.29], [1.01, 8.31, 6.58], [2.75, 8.63, 6.05], [9.81, 2.22, 3.3], [2.8, 2.53, 8.63], [5.84, 1.8, 6.78], [1.8, 0.28, 10.16], [4.35, 1.45, 2.01], [6.32, 7.71, 6.79], [12.04, 4.57, 10.22], [11.89, 2.59, 2.57], [7.96, 11.46, 0.8], [4.55, 1.94, 9.14], [8.2, 1.89, 6.63], [0.2, 2.67, 6.1], [4.36, 0.26, 10.38], [8.61, 11.2, 2.96], [3.7, 8.39, 9.18], [2.06, 7.38, 4.15], [4.23, 7.15, 7.43], [8.13, 10.52, 7.45], [11.97, 9.81, 5.3], [3.6, 1.46, 7.3], [9.69, 6.94, 8.06], [2.53, 8.34, 0.64], [7.0, 5.0, 11.31], [8.41, 0.77, 9.77], [0.45, 11.74, 2.82], [8.38, 5.09, 6.62], [0.67, 5.69, 3.64], [5.41, 5.09, 0.51], [2.0, 1.45, 2.75], [1.33, 3.36, 4.08], [1.56, 4.84, 8.05], [10.2, 2.9, 6.95], [11.89, 3.22, 8.52], [6.04, 8.95, 5.03], [3.7, 6.63, 0.19], [5.5, 8.37, 10.3], [4.3, 11.66, 0.85], [4.85, 11.73, 7.91], [1.24, 1.48, 7.91], [1.57, 5.11, 11.12], [11.95, 1.43, 4.23], [10.03, 9.14, 7.89], [4.29, 8.5, 1.74], [7.65, 6.06, 1.03], [8.95, 6.72, 10.84], [2.92, 4.94, 0.69], [2.04, 6.22, 2.0], [10.15, 10.92, 6.35], [4.89, 9.9, 3.2], [0.36, 0.08, 6.16], [1.97, 9.29, 3.01], [4.83, 5.33, 10.91], [3.04, 11.37, 9.06], [7.12, 7.57, 11.34], [11.15, 3.76, 4.3], [1.22, 3.96, 9.59], [6.76, 10.18, 1.9], [7.84, 1.2, 4.42], [7.87, 10.5, 5.25], [10.54, 3.28, 11.37], [7.43, 9.96, 11.16], [9.37, 7.15, 6.17], [10.22, 0.45, 1.48], [9.96, 1.19, 5.53]], "Si": [[9.27, 8.1, 5.06], [1.9, 12.06, 2.89], [11.79, 7.62, 10.15], [7.66, 3.53, 2.21], [8.55, 5.22, 3.41], [2.61, 3.49, 9.74], [2.8, 9.38, 11.75], [7.1, 0.52, 9.12], [7.16, 7.57, 8.0], [11.05, 5.51, 1.2], [8.14, 2.28, 0.37], [10.53, 0.49, 8.61], [11.13, 6.66, 8.14], [6.83, 7.24, 0.65], [0.5, 0.23, 7.64], [0.68, 8.64, 2.64], [10.49, 10.03, 5.22], [4.93, 2.79, 4.82], [2.4, 3.74, 1.38], [9.95, 6.95, 3.05], [10.49, 2.78, 8.38], [1.47, 3.2, 5.55], [9.61, 8.53, 1.41], [3.8, 6.22, 6.35], [5.25, 2.2, 11.78], [7.11, 8.18, 4.36], [5.59, 0.67, 2.32], [5.45, 4.7, 5.97], [5.66, 11.65, 10.63], [9.77, 7.87, 11.29], [10.06, 11.23, 3.29], [4.65, 5.93, 3.11], [5.57, 3.85, 1.3], [10.01, 1.09, 0.15], [3.99, 3.77, 2.98], [5.01, 9.49, 11.11], [11.98, 10.94, 11.72], [4.24, 5.19, 9.56], [7.5, 3.69, 10.82], [8.73, 9.77, 10.47], [6.59, 5.93, 4.37], [2.99, 9.99, 6.54], [10.1, 11.6, 10.65], [1.01, 9.52, 10.27], [9.92, 4.27, 4.97], [11.91, 2.22, 11.76], [0.93, 6.83, 1.22], [5.04, 11.21, 3.89], [11.28, 10.1, 1.7], [10.86, 4.77, 11.1], [12.01, 6.92, 4.03], [7.06, 0.96, 6.86], [6.83, 0.3, 0.41], [2.99, 11.65, 4.89], [1.6, 0.49, 11.62], [0.15, 3.57, 1.52], [7.94, 5.44, 7.99], [1.76, 5.24, 6.64], [3.51, 7.36, 4.42], [1.5, 6.6, 11.14], [3.22, 1.66, 5.88], [1.88, 10.67, 8.45], [5.92, 4.37, 8.18], [10.49, 1.2, 4.15], [4.64, 7.15, 1.21], [7.44, 8.89, 2.14], [9.23, 4.35, 9.52], [6.82, 2.02, 3.71], [2.86, 11.28, 0.93], [5.15, 10.42, 7.25], [2.94, 2.39, 11.75], [0.31, 7.04, 6.29], [6.61, 11.17, 5.61], [5.93, 2.45, 9.48], [2.98, 7.12, 9.4], [8.6, 9.36, 8.23]]}}, "density": {"method": "It's an input.", "g_per_cm3": 2.07}, "pressure": {"method": "The static pressure at that density, in r²SCAN+rVV10 by our DFT code.", "known_error": "It was within 1.5 GPa of VASP's in 19 films. It depends on the quench, and isn't a prediction of a deposited film's stress.", "gpa": 9.3}, "thermal_conductivity": {"method": "Calculated by the harmonic theory of Allen and Feldman, in r²SCAN+rVV10 without spin, by our plane-wave PAW DFT code. That relaxed the cell's atoms again at its volume, to 0.003 eV/Å, and found its force constants by perturbation theory, at 500 eV and the k-point (¼, ¼, ¼). They were interpolated to 4×4×4 wavevectors. The long-ranged forces of the Born charges are left out in this cell, where the filled and empty levels at that k-point, which may be a defect's, lie within 0.5 eV, and the levels there are smeared by 0.05 eV. A mode's diffusivity sums its couplings to the others by the heat flux, and we gave that sum's delta function a Gaussian's standard deviation of 1.1 meV, which is four spacings of the lower half of the modes. The modes have Bose–Einstein statistics, and the structure is frozen at every temperature. Anharmonicity, the long free paths of sound waves, any electrons' heat and a film's interfaces are left out.", "known_error": "It failed its check, and can read far too low. For 17 films of silicon nitride, silicon and carbon at room temperature, it gave a median 0.7 of the measured value, and 0.4 to 1.0 for eight in ten. It told them apart no better than one constant does. Hydrogenated silicon came out at a third of the measured value, and a bulk diamond-like carbon at under a tenth. Three carbon films read 0.8 to 1.5 at room temperature, and 0.4 to 0.9 at 100 K.", "at_300_k_w_per_m_k": 0.589, "along_x_y_and_z_at_300_k_w_per_m_k": [0.561, 0.583, 0.623], "by_temperature_w_per_m_k": {"100 K": 0.339, "150 K": 0.434, "200 K": 0.503, "250 K": 0.553, "300 K": 0.589, "400 K": 0.635, "500 K": 0.66, "600 K": 0.676}}, "notes_on_the_results": {"remarks": ["The cells together hold free molecules, which a real film might lose: 1 H6Si2."]}, "run_times": ["r²SCAN+rVV10 relaxation, perturbation theory and Allen–Feldman sums in our DFT code (152 atoms): 1,904 s on 16 vCPUs (AMD EPYC)."]}